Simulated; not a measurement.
{"formula": "MgRu2Si", "space_group": "Fm-3m", "property": "Mössbauer parameters", "of": {"nucleus": "99Ru"}, "method": {"name": "r²SCAN", "program": "dft", "known_error": "In our tests its isomer shifts missed 11 measured ones by 0.06 mm/s on average, of a range of 1.9."}, "notes": ["The parameters are for atoms at rest. Velocities are for the γ ray of 89.4 keV.", "The isomer shift is against Ru metal, from the density at the nucleus by a straight line that is fitted to the measured shifts of 11 sites. Four of those are complex ions, which we calculated in salts of our own choice."], "caution": "The crystal's structure or ground state is in some doubt; see the notes after the results.", "structure": {"cell": {"a": 5.95}, "sites": [["Mg", "4a", 0, 0, 0], ["Ru", "8c", 0.25, 0.25, 0.25], ["Si", "4b", 0.5, 0.5, 0.5]], "relaxed_in": "r²SCAN", "starting_structure": "a calculated one from the Alexandria database"}, "values": {"sites": {"Ru": {"isomer_shift_mm_per_s": -0.47, "quadrupole_coupling_mm_per_s": 0}}}, "ground_state": {"method": "r²SCAN", "program": "dft", "energy_above_hull_meV_per_atom": 70, "magnetic_order": "none"}, "notes_on_the_results": {"notes": ["By Löwdin's projections, Ru's d orbitals hold 7.74 electrons. These counts move charge from anions to cations, so they compare only between sites with like neighbours, and to about 0.03 electron.", "The remaining notes are on the crystal's structure and ground state.", "Another structure of this formula, one from OQMD in space group Cmcm, lies 49 meV per atom below the crystal."]}, "run_times": {"this_property": ["r²SCAN single point with electric field gradients, 2 runs (4 atoms): 13 s (20×20×20 k-mesh) and 25 s (27×27×27 k-mesh) on 4 vCPUs (Intel Xeon).", "r²SCAN single point (4 atoms, 16×16×16 k-mesh): 12 s on 4 vCPUs (Intel Xeon).", "Together these used 3.3 vCPU-minutes."]}}